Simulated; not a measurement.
{"formula": "BeSiAs2", "space_group": "I-42d", "property": "point defect", "of": {"defect": "Be on Si's site"}, "method": {"name": "HSE06 supercell at one k-point, with the atoms held where r²SCAN left them after a search in PBEsol, and corrected for its size", "program": "VASP 6.6.1, with our DFT code for the band gap and the permittivities, and pydefect 0.10.1 for the correction", "known_error": "This sort of defect wasn't checked systematically, but donors' levels deeper than 0.1 eV were 0.3 eV from measured ones on average, and anion vacancies' 0.5 eV."}, "notes": ["Charges from 0 to −2 were calculated, in a supercell of 48 atoms whose images lie 10.0 Å apart. There, at one mean-value k-point, away from Γ, VASP relaxed seven defect structures with PBEsol, and then, with r²SCAN, the best at each charge that the defect held. A relaxation stops, often at its first step in the second functional, once it is predicted to gain under 4 meV more in the first or 8 meV in the second, and that gain is counted. One that runs out of steps may have up to 50 meV left. The size correction (after Kumagai and Oba) uses a static permittivity of 10.5 to 10.8 by axis.", "Only the nearest neighbours are listed, so longer bonds may be left out.", "The remaining notes are on the crystal's structure and ground state.", "The gap in r²SCAN is typically 20 to 30% too narrow, by our tests."], "caution": "Some of these results are doubtful; see the notes after them.", "values": {"host_band_gap_eV": 1.66, "stable_charges": [0, -1, -2], "further_charges_may_be_stable": true, "transition_levels": [{"charges": "0/-1", "above_valence_band_eV": null, "below_conduction_band_eV": null}, {"charges": "-1/-2", "above_valence_band_eV": null, "below_conduction_band_eV": null}]}, "structure": {"cell": {"a": 5.334, "c": 10.646}, "sites": [["Be", "4a", 0, 0, 0], ["Si", "4b", 0, 0, 0.5], ["As", "8d", 0.2331, 0.25, 0.125]], "relaxed_in": "r²SCAN", "starting_structure": "a calculated one from the Materials Project"}, "ground_state": {"method": "r²SCAN", "program": "our DFT code", "energy_above_hull_meV_per_atom": 0, "magnetic_order": "none"}, "notes_on_the_results": {"notes": ["VASP then ran HSE06 on three of the defect's structures and on the perfect cell, with the atoms held. Those are the states that were stable in r²SCAN or might become so, and the hybrid hasn't tested any other charge. The valence-band top is the perfect cell's highest level, moved by r²SCAN's step from its k-point to the true top, and the gap of 1.7 eV is HSE06's by our DFT code.", "A carrier is widely spread in the hybrid. In so small a cell its exchange with itself and the size correction then make its level too deep, so that isn't settled. In our tests such acceptors came out 0.15 to 0.35 eV deeper than measured.", "As the Fermi level rises through the gap, the defect's charge goes from 0 to −1, then −2. (0/−1) isn't settled, and came out 0.38 eV above the valence-band top and 1.28 eV below the conduction-band bottom. (−1/−2) isn't settled, and came out 0.67 eV above the valence-band top and 0.98 eV below the conduction-band bottom. No positive state was found to be stable in the gap.", "Counting from the valence-band top, the study from r²SCAN's energies, in the same gap, has (0/−1) at 0.23 eV; (−1/−2) at 0.52 eV.", "At a charge of −2, it has 4 As at 2.26 Å, where Si had 4 As at 2.36 Å. At a charge of −1, with one unpaired electron, it has 4 As at 2.23 to 2.29 Å, where Si had 4 As at 2.36 Å. At a charge of 0, it has 4 As at 2.21 to 2.32 Å, where Si had 4 As at 2.36 Å.", "At a charge of 0 and −1 a carrier has a wide orbital, which in so small a cell gains up to 0.14 eV too much by exchange with itself, so it may be bound that much less.", "No run was made at a positive charge, since the search stops where PBEsol shows no level of the defect's own for more holes, so such a state isn't ruled out."]}, "run_times": {"this_property": ["Our DFT code, r²SCAN single point (8 atoms, 75 k-points): 7 s on 4 vCPUs (AMD EPYC).", "Our DFT code, HSE06 single point with band energies (8 atoms, 5×5×5 k-mesh, bands at 2 k-points): 38 s on 16 vCPUs (AMD EPYC).", "Our DFT code, r²SCAN single point with band energies (8 atoms, 147 k-points, bands at 4 k-points): 8 s on 4 vCPUs (AMD EPYC).", "Our DFT code, r²SCAN DFPT Γ-point phonons, permittivity and Born charges with their ground state (8 atoms, 147 k-points, further k-points of its own for the field's response): 25 s on 16 vCPUs (AMD EPYC).", "pydefect, finite-size charge corrections, 7 runs: 2 to 3 s each on 4 vCPUs, summing to 16 s.", "Its runs, timed or not, include those on the perfect crystal, and the semilocal search for the defect's structures."]}}